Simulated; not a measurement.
{"material": "amorphous Si₅₈Ca₁₆Ti₁₅Al₁₁ oxide", "nominal_atomic_percent": {"Al": 3.95, "Ca": 5.75, "O": 64.09, "Si": 20.83, "Ti": 5.39}, "how_its_cells_were_made": "The learned potential PET-MAD-S 1.6 cooled 6 melts of about 101 atoms (starting temperature 3600 to 4400 K) at 78 to 96 K/ps, with its pressure corrected to DFT's, to 45% of their starting temperature, and then to 300 K in a few ps. VASP, in r²SCAN+rVV10 without spin, then relaxed each glass's atoms and volume at 0 K. Springs kept the hot anions from pairing. So fast a quench leaves more disorder than a real glass has, and the composition may really crystallise or unmix.", "cell": "Number 4 of 6. One cell's values scatter about the glass's.", "atoms_in_the_cell": {"Al": 4, "Ca": 5, "O": 65, "Si": 21, "Ti": 6}, "structure": {"method": "A learned potential's quench, last relaxed in r²SCAN+rVV10 by our DFT code.", "cubic_cell_side_angstrom": 11.115, "positions_angstrom": {"Al": [[6.31, 1.11, 0.49], [10.64, 2.45, 8.56], [4.91, 0.03, 3.44], [10.03, 2.03, 3.1]], "Ca": [[1.48, 7.82, 9.49], [7.89, 9.48, 3.26], [6.3, 4.23, 6.88], [9.67, 5.62, 7.13], [9.17, 5.14, 3.57]], "O": [[6.36, 5.38, 10.77], [1.2, 9.58, 7.85], [8.13, 7.31, 3.71], [5.54, 8.24, 9.14], [9.36, 2.88, 4.48], [5.82, 7.37, 5.06], [3.2, 7.86, 7.69], [5.51, 9.46, 3.42], [0.97, 2.99, 7.84], [1.23, 3.83, 1.54], [5.69, 3.55, 9.17], [3.88, 10.28, 8.96], [3.32, 4.1, 7.87], [9.64, 5.12, 0.3], [2.39, 5.2, 5.21], [3.18, 10.26, 0.99], [7.5, 9.6, 8.15], [10.36, 0.55, 0.22], [0.72, 1.94, 3.38], [1.32, 6.58, 3.28], [8.06, 7.7, 6.36], [5.03, 0.66, 1.74], [10.6, 0.62, 8.62], [10.71, 6.32, 9.02], [7.77, 0.61, 1.25], [1.24, 10.43, 5.53], [1.28, 7.53, 5.75], [1.09, 10.05, 2.61], [9.68, 0.32, 2.83], [6.28, 0.12, 10.14], [5.27, 5.99, 8.17], [8.03, 7.85, 10.4], [10.79, 5.56, 5.07], [3.21, 0.25, 3.81], [9.52, 3.14, 7.29], [3.04, 3.38, 3.41], [3.13, 1.46, 8.01], [9.57, 3.0, 1.71], [7.74, 5.35, 5.41], [2.45, 1.57, 1.59], [10.0, 9.63, 9.75], [10.6, 3.03, 10.19], [7.62, 10.22, 5.58], [0.88, 9.62, 11.02], [5.76, 0.19, 7.17], [5.98, 0.81, 4.51], [3.08, 3.97, 10.66], [3.75, 9.05, 5.33], [5.96, 2.81, 0.57], [3.87, 7.39, 3.29], [1.54, 0.46, 9.85], [7.69, 1.74, 6.22], [3.12, 5.61, 1.55], [3.48, 6.49, 9.77], [4.84, 4.08, 5.3], [10.44, 7.52, 0.2], [2.6, 2.67, 5.79], [3.88, 1.22, 10.56], [9.82, 9.45, 6.78], [7.85, 5.7, 8.45], [9.06, 9.51, 1.13], [8.1, 3.27, 10.47], [1.09, 5.75, 10.96], [2.19, 7.96, 1.29], [10.3, 0.98, 5.96]], "Si": [[2.46, 2.78, 7.39], [9.25, 2.21, 5.98], [2.64, 6.89, 2.4], [3.6, 0.69, 0.92], [3.34, 3.88, 4.95], [6.69, 0.48, 5.9], [1.78, 9.51, 1.23], [7.39, 6.89, 5.09], [4.74, 8.3, 4.29], [3.06, 0.51, 9.31], [9.51, 3.49, 0.14], [10.65, 6.08, 10.6], [9.25, 0.04, 1.27], [1.9, 2.74, 2.52], [6.56, 3.76, 10.56], [0.04, 10.86, 10.1], [1.14, 6.15, 4.85], [4.35, 7.26, 8.62], [9.35, 8.63, 10.86], [8.21, 9.25, 6.79], [2.14, 4.78, 0.57]], "Ti": [[2.26, 8.86, 6.42], [5.81, 10.26, 8.76], [6.92, 6.65, 9.51], [11.04, 10.7, 7.02], [1.49, 0.12, 3.92], [4.14, 4.66, 9.33]]}}, "density": {"method": "The volume that VASP's r²SCAN+rVV10 gave after the learned potential's quench.", "known_error": "It was 4% from the measured density (root mean square) in 45 oxide glasses and dense films.", "g_per_cm3": 2.69}, "thermal_conductivity": {"method": "Calculated by the harmonic theory of Allen and Feldman, in r²SCAN+rVV10 without spin, by our plane-wave PAW DFT code. That relaxed the cell's atoms again at its volume, to 0.003 eV/Å, and found its force constants by perturbation theory, at 500 eV and Γ. They were interpolated to 4×4×4 wavevectors, with the long-ranged forces of the Born charges. A mode's diffusivity sums its couplings to the others by the heat flux, and we gave that sum's delta function a Gaussian's standard deviation of 1.4 meV, which is four spacings of the lower half of the modes. The modes have Bose–Einstein statistics, and the structure is frozen at every temperature. Anharmonicity, the long free paths of sound waves, any electrons' heat and a film's interfaces are left out.", "known_error": "It usually reads low, and it failed its check on films. For about 55 bulk oxide glasses at room temperature, it gave a median 0.8 of the measured value, and 0.65 to 1.1 for eight in ten. About a quarter of those were measured as diffusivities, which we multiplied by our own heat capacities. For 19 oxide and nitride films the median was 0.8 too, but that range was 0.5 to 1.6, and it predicted the changes between one laboratory's films no better than assuming none. In–Zn and In–Ga–Zn oxides read 0.45 to 0.75, and no oxide of Hf or Zr could be checked. Other temperatures are nearly unchecked, and the cold values can be much lower still, as Si₃N₄'s was at 100 K.", "at_300_k_w_per_m_k": 0.881, "along_x_y_and_z_at_300_k_w_per_m_k": [0.937, 0.858, 0.848], "by_temperature_w_per_m_k": {"100 K": 0.45, "150 K": 0.621, "200 K": 0.737, "250 K": 0.82, "300 K": 0.881, "400 K": 0.964, "500 K": 1.02, "600 K": 1.05}}, "dielectric_response": {"method": "Perturbation theory in r²SCAN+rVV10 by our DFT code, on a shifted 2×2×2 mesh, with the ions' part from the harmonic modes at Γ. One soft mode can dominate that part in a cell.", "known_error": "These weren't themselves checked against measurements. In 356 oxide cells both constants were a median 2% above those of a method in VASP, whose static constant erred by about 25% against measured oxides. That one was 1.6 to 1.8 times too high for five of nine films with much La or Zr, and only 0.4 to 0.6 of the four highest measured constants, those of Nb₂O₅, SrTa₂O₆, LaLuO₃ and a bismuth borate.", "electronic_dielectric_constant": 2.72, "static_dielectric_constant": 7.47, "mean_born_charges_e": {"Al": 2.93, "Ca": 2.44, "O": -1.8, "Si": 3.32, "Ti": 3.94}}, "run_times": ["r²SCAN+rVV10 relaxation, perturbation theory with a field and Allen–Feldman sums in our DFT code (101 atoms): 443 s on 16 vCPUs (AMD EPYC)."]}